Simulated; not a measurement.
{"formula": "Ba2Pd6SbAs", "space_group": "R-3m", "property": "Bader charges", "method": {"name": "r²SCAN, with Bader's analysis of the density", "program": "our DFT code", "known_error": "In our tests on over 100 crystals, our DFT code's and VASP's mean charges of an element differed by 0.01 e in the median, and by about 0.3 e at most, in perchlorates, where our DFT code's match a calculation with all the electrons."}, "notes": ["A Bader charge is not an oxidation state: in a salt it's usually smaller, and in an alloy it also counts how the atoms share the space.", "Our own script averages the atoms' charges, and gives any maximum of the density on a bond between two like atoms of a non-metal or metalloid to those atoms.", "Electrons between the atoms, as in an electride, count as an atom's unless the density has a maximum there.", "The values leave out spin–orbit coupling."], "structure": {"cell": {"a": 6.737, "c": 17.534}, "sites": [["Ba", "6c", 0, 0, 0.2818], ["Pd", "18h", 0.1398, 0.8602, 0.1163], ["Sb", "3a", 0, 0, 0], ["As", "3b", 0, 0, 0.5]], "relaxed_in": "r²SCAN", "starting_structure": "a calculated one from the Alexandria database"}, "values": {"mean_charges_e": {"Ba": 1.36, "Pd": -0.45, "Sb": 0.11, "As": -0.13}, "mean_basin_volumes_Å3": {"Ba": 27.6, "Pd": 22.1, "Sb": 24.1, "As": 17.8}}, "ground_state": {"method": "r²SCAN", "program": "our DFT code", "energy_above_hull_meV_per_atom": 48, "magnetic_order": "none"}, "run_times": {"this_property": ["Our DFT code, r²SCAN single point with Bader charges (10 atoms, 432 k-points): 30 s on 4 vCPUs (AMD EPYC)."]}}